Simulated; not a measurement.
{"formula": "Mn15Co4Ga", "space_group": "P4/mmm", "property": "electric field gradients and quadrupole couplings", "method": {"name": "r²SCAN", "program": "dft", "known_error": "In our tests on 74 crystals, none a known magnet or with a U, 83 quadrupole couplings lay typically 10% from the measured ones, but small ones can be far off, and in four salts with nearly degenerate d orbitals Fe's Mössbauer splittings were mostly 1.6 to 3 times too large."}, "notes": ["The gradients are for atoms at rest. Vzz is the tensor's principal value of largest size. A coupling is the size of eQVzz/h, for the isotope's tabulated quadrupole moment Q (Stone, IAEA, INDC(NDS)-0833, 2021). A site's number counts its element's sites in the structure's order.", "The gradients are those of the magnetic state, whose order, uneven filling of the orbitals or slight distortion can give a site a gradient or an asymmetry that the structure's symmetry forbids. Where it makes a site's atoms differ, the largest is given. An NQR line leaves out the hyperfine field of that order, which would split it.", "The remaining notes are on the crystal's structure and ground state.", "r²SCAN puts the magnetic metals Cr, Fe and Co too low in energy beside many of their compounds, so one that has been made can seem unstable, most of all where that element is among its competing phases.", "r²SCAN can give a metal moments that are too large, or that the real one lacks, and can choose the wrong order.", "r²SCAN's large moments on Mn made several metals' volumes over 5% too large in our tests."], "caution": "The crystal's structure or ground state is in some doubt; see the notes after the results.", "structure": {"cell": {"a": 4.122, "c": 15.614}, "sites": [["Mn", "1a", 0, 0, 0], ["Mn", "2e", 0, 0.5, 0.5], ["Mn", "2g", 0, 0, 0.2045], ["Mn", "2g", 0, 0, 0.4012], ["Mn", "4i", 0, 0.5, 0.1057], ["Mn", "4i", 0, 0.5, 0.3026], ["Co", "2h", 0.5, 0.5, 0.2029], ["Co", "2h", 0.5, 0.5, 0.4013], ["Ga", "1c", 0.5, 0.5, 0]], "relaxed_in": "r²SCAN", "starting_structure": "a calculated one from the Alexandria database"}, "values": {"sites": {"Mn1": {"Vzz_1e21_V_per_m2": -1.61, "asymmetry": 0.0, "isotope": "55Mn", "quadrupole_coupling_size_MHz": 12.9, "highest_NQR_line_MHz": 3.86}, "Mn2": {"Vzz_1e21_V_per_m2": -2.41, "asymmetry": 0.61, "isotope": "55Mn", "quadrupole_coupling_size_MHz": 19.2, "highest_NQR_line_MHz": 5.43}, "Mn3": {"Vzz_1e21_V_per_m2": -1.1, "asymmetry": 0.0, "isotope": "55Mn", "quadrupole_coupling_size_MHz": 8.79, "highest_NQR_line_MHz": 2.64}, "Mn4": {"Vzz_1e21_V_per_m2": -1.24, "asymmetry": 0.0, "isotope": "55Mn", "quadrupole_coupling_size_MHz": 9.92, "highest_NQR_line_MHz": 2.98}, "Mn5": {"Vzz_1e21_V_per_m2": 1.35, "asymmetry": 0.72, "isotope": "55Mn", "quadrupole_coupling_size_MHz": 10.8, "highest_NQR_line_MHz": 2.99}, "Mn6": {"Vzz_1e21_V_per_m2": -2.18, "asymmetry": 0.3, "isotope": "55Mn", "quadrupole_coupling_size_MHz": 17.4, "highest_NQR_line_MHz": 5.13}, "Co1": {"Vzz_1e21_V_per_m2": -0.32, "asymmetry": 0.0, "isotope": "59Co", "quadrupole_coupling_size_MHz": 3.27, "highest_NQR_line_MHz": 0.701}, "Co2": {"Vzz_1e21_V_per_m2": -2.19, "asymmetry": 0.0, "isotope": "59Co", "quadrupole_coupling_size_MHz": 22.2, "highest_NQR_line_MHz": 4.76}, "Ga": {"Vzz_1e21_V_per_m2": 2.12, "asymmetry": 0.0, "Vzz_axis": "along c", "isotope": "69Ga", "quadrupole_coupling_size_MHz": 8.79, "highest_NQR_line_MHz": 4.39}}}, "ground_state": {"method": "r²SCAN", "program": "dft", "energy_above_hull_meV_per_atom": 82, "magnetic_order": "ferrimagnetic"}, "notes_on_the_results": {"notes": ["By Löwdin's projections, Ga's p orbital along the axis of Vzz holds 1.03 electrons, and the two across it 1.11 each on average. These counts move charge from anions to cations, so they compare only between sites with like neighbours, and to about 0.03 electron. In our tests an imbalance of under 0.2 electron followed the gradient poorly.", "At Mn1, Mn2, Mn3, Mn4, Mn5, Mn6, Co1 and Co2, a coarser mesh of k-points may change the gradient by up to a quarter, or by 0.04 × 10²¹ V/m² where it is small.", "The remaining notes are on the crystal's structure and ground state.", "The crystal's relaxation moved far from the starting structure."]}, "run_times": {"this_property": ["r²SCAN single point with electric field gradients, 2 runs (20 atoms, spin-polarised): 60 s (324 k-points) and 94 s (676 k-points) on 16 vCPUs (AMD EPYC).", "r²SCAN single point (20 atoms, 768 k-points, spin-polarised): 2.4 min on 16 vCPUs (AMD EPYC).", "Together these used 80 vCPU-minutes."]}}